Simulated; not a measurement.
{"formula": "SnP2Se3S3", "space_group": "R3", "property": "refractive index and optical absorption", "method": {"name": "r²SCAN+rVV10 by independent particles, moved to HSE06's gap, without excitons, local fields, phonons or spin–orbit coupling", "program": "dft", "known_error": "In our tests on 54 crystals with direct gaps over 1.2 eV, it missed the refractive index measured below the gap by 3% on average, while Abbe numbers were about a quarter too high, and absorption near the edge was often only half the measured."}, "notes": ["Local fields would lower the index and the absorption most for light polarised perpendicular to its layers. In our tests on four layered semiconductors, that index less the one within the layers was 0.2 to 0.6 too high, so a large birefringence may be half the real one, and a small one many times too small or of the wrong sign.", "The onsets share the error of HSE06's gap. In our tests on 150 semiconductors to which it gave 1 to 4 eV, HSE06 missed the measured gap by 0.3 eV on average, and was up to about 1 eV too narrow in ionic ones."], "caution": "Some of these results are doubtful; see the notes after them.", "values": {"refractive_index_at_long_wavelengths": 2.77, "electronic_permittivity": 7.67, "refractive_index_at_589_nm": 3.05, "refractive_index_at_589_nm_by_polarisation": {"across c": 3.16, "along c": 2.82}, "birefringence_at_long_wavelengths": 0.407, "birefringence_at_589_nm": 0.344, "abbe_number": null, "onset_of_direct_absorption_at_1_per_μm_eV": 1.69, "onset_above_band_gap_eV": 0.17, "onset_of_direct_absorption_at_10_per_μm_eV": 2.19, "direct_absorption_at_589_nm_per_μm": 8.3, "efficiency_of_an_ideal_solar_cell_0.5_μm_thick_by_direct_absorption_percent": 25.3}, "structure": {"cell": {"a": 6.201, "c": 19.851}, "sites": [["Sn", "3a", 0, 0, 0], ["P", "3a", 0, 0, 0.2784], ["P", "3a", 0, 0, 0.3908], ["Se", "9b", 0.002, 0.3275, 0.7542], ["S", "9b", 0.0284, 0.6873, 0.917]], "relaxed_in": "r²SCAN+rVV10", "starting_structure": "a calculated one, made by putting other elements into a structure from the Materials Project or the Crystallography Open Database and relaxing it with the learned potential PET-OMat"}, "ground_state": {"method": "r²SCAN+rVV10", "program": "dft", "energy_above_hull_meV_per_atom": 8, "magnetic_order": "none"}, "notes_on_the_results": {"notes": ["Every transition is moved up by 0.48 eV, which makes the least direct gap 1.68 eV, as in HSE06. The band gap in HSE06 is 1.52 eV, and without phonons nothing is absorbed between the two.", "The transition across r²SCAN+rVV10's least direct gap, at Γ, is allowed: its Kane energy 2|p|²/m is 1.71 eV, as a mean over polarisations (2.6 across c and 0.00 along c). That is summed over the 2 transitions within about 0.03 eV of the lowest.", "Some polarisation reaches 1 per μm at 1.68 eV, and at 1.86 eV all of them do, a spread of 0.18 eV. By axis, it is first reached at 1.68 eV across c and 1.86 eV along c.", "Up to 9 eV, the mean ε₂, smoothed, has peaks of 2.6 at 2.2 eV, 11 at 4.6 eV and 9.2 at 6.6 eV.", "Light of 589 nm lies above the direct gap, so the index there is the real part of a complex one, which we haven't tested and which can change fast with the wavelength. The mean index rises by 0.0155 from 656 to 486 nm, for an Abbe number of 131.9, which doesn't count, since the crystal absorbs at or near those wavelengths.", "Sunlight (AM1.5G) offers 28.4 mA/cm² above the band gap of 1.52 eV, of which a film 500 nm thick on a mirror, with no reflection at its front, absorbs 22.7 by direct transitions. With only the radiative loss of a perfect absorber with that gap, a film's efficiency would be 25.3%.", "Spin–orbit coupling, which is left out, narrows the least direct gap by 0.12 eV, and may move the onsets by as much.", "The remaining notes are on the crystal's structure and ground state.", "At its size, the gap in r²SCAN+rVV10 is typically 20 to 40% too narrow, by our tests, and can be under half the real one."]}, "run_times": {"this_property": ["HSE06 single point with band energies (9 atoms, 81 k-points, bands at 7 k-points): 34 s on 16 vCPUs (AMD EPYC).", "r²SCAN+rVV10 single point with independent-particle optics, 2 runs (9 atoms, 81 k-points): 36 s (1 k-point for the optics, 14 empty bands) and 3.4 min (41 empty bands) on 4 vCPUs (AMD EPYC).", "Together these used 25 vCPU-minutes."]}}